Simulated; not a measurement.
{"material": "P2₁/m ZrTe₃(001) on P6₃/mmc La(0001)", "family": "joints between two conductors", "design": {"substrate": "La", "film": "ZrTe3", "fit": 1}, "method": "One abrupt interface between two stoichiometric slabs in vacuum, at 0 K, with the film strained to the substrate. Indices are on the axes of each space group's standard setting. Each crystal was relaxed beforehand in r²SCAN+rVV10 in VASP. The learned potential PET-MAD ranked its faces and endings, and with D3 chose the arrangement, and but for magnetic metals and some other magnets set the film's thinning and inner displacements and each slab's far face, which DFT holds as they are. r²SCAN+rVV10 in our DFT code (PAW, 480 eV, dipole correction) relaxed up to 6 Å on each side of the interface, and the same atoms of each slab alone, for up to three pairs of endings. The values are those of the pair with the highest work of separation less the cost of its two cuts, which is the potential's less what the bare slabs gain in DFT.", "check_against_measurements": {"summary": "The works were compared with published values for 30 pairs. The 6 pairs of solid elements, whose values rest on estimated surface energies, were 0.27 J/m² off (root mean square), but the 24 of a metal on a carbide, nitride or boride, mostly measured as liquid drops and then raised by 28% (the median by which the solid metals' calculated surface energies exceed their liquids' measured surface tensions), were 1.3 J/m² too high on average, and their differences hardly beat predicting none (1.15 against 1.26 J/m²). The work functions of 41 faces, nearly all of elements, were 0.31 eV off, and 0.11 eV too low on average. Works between other compounds, and the distance, are unchecked. About a fifth of the library was added after this comparison: most of its magnets, ordered alloys and semimetals, every crystal of over 24 atoms, and those with Pr, Nd or a noble gas.", "properties": {"work of separation": {"bar": "missed, with an error in a change of 1.18 J/m², against a bar of 0.45 and 1.44 for predicting no change", "least_change_taken_as_resolved": "1.45 J/m²"}, "contact potential": {"bar": "missed, with an error in a change of 0.41 eV, against a bar of 0.30 and 0.82 for predicting no change", "least_change_taken_as_resolved": "0.45 eV"}}}, "warnings": ["Nothing tests how far the two crystals would react in time, or whether this interface could be grown. Other faces, endings or oxygen contents can give very different values."], "caution": "Some of these results are doubtful; see the notes after them.", "substrate": {"formula": "La", "space_group": "P6_3/mmc", "lattice_lengths_A": [3.75, 3.75, 11.956], "face": "(0001)", "cells_in_the_ending": 1, "outer_planes_before_relaxing": "La, La at 3.0 Å", "bare_work_function_eV": 3.36}, "film": {"formula": "ZrTe3", "space_group": "P2_1/m", "lattice_lengths_A": [5.916, 3.972, 10.22], "face": "(001)", "cells_in_the_ending": 1, "outer_planes_before_relaxing": "Te₂, Zr at 1.7 Å, Te at 2.9 Å", "on_the_relaxed_bare_face": "each element's outermost atom lies at a depth of 0.0 Å for Te and 1.7 Å for Zr", "note": "The lattice lengths are the unstrained crystal's, and the bare levels the strained film's.", "bare_work_function_eV": 4.79}, "fit": "5 cells of ZrTe₃(001) on 10 of La(0001), with [1-20] along [5-4-10], in 121.8 Å² and 120 atoms; the film is strained by +4.1% and −0.4% in the plane and −0.1% along its normal", "values": {"work_of_separation_J_per_m2": 2.09, "shortest_distance_across_A": 3.22, "contact_potential_eV": 1.43}, "standard_errors": {}, "definitions": {"work_of_separation_J_per_m2": "The energy to part the interface into two relaxed slabs, with the film still strained.", "shortest_distance_across_A": "The shortest distance between an atom of the substrate and one of the film.", "contact_potential_eV": "The film's work function less the substrate's, on the bare faces that join."}, "search": ["the learned potential PET-MAD, with D3's dispersion, relaxed 32 placings, and has a work of separation of 2.08 J/m² for this one", "La ends, before relaxing and in one cell of its face, in La, La at 3.0 Å", "ZrTe₃ ends, before relaxing and in one cell of its face, in Te₂, Zr at 1.7 Å, Te at 2.9 Å"], "other_endings": [], "bonding": "shortest distance across 3.22 Å (Te–La, the film's atom first); contacts within 1.17 times their covalent radii and 0.7 Å of both atoms' shortest: Te–La 24.6 per nm² at 3.22–3.36 Å, Zr–La 4.1 per nm² at 3.82–3.84 Å", "structure": {"cell_A": [[-1.875, 9.743, 0.0], [-11.251, -6.496, 0.0], [0.0, 0.0, 43.2]], "symbols": "La La La La La La La La La La La La La La La La La La La La La La La La La La La La La La La La La La La La La La La La Te Te Zr Te Te Zr Te Te Te Te Zr Te Te Zr Te Te Te Te Zr Te Te Zr Te Te Te Te Zr Te Te Zr Te Te Te Te Zr Te Te Zr Te Te Te Te Zr Te Te Zr Te Te Te Te Zr Te Te Zr Te Te Te Te Zr Te Te Zr Te Te Te Te Zr Te Te Zr Te Te Te Te Zr Te Te Zr Te Te", "substrate_atoms": 40, "positions_from_the_learned_potential_A": [[-9.37, -1.09, 7.56], [-9.36, -3.26, 10.32], [-7.58, -2.06, 13.61], [-10.68, -3.05, 15.94], [-11.25, 2.16, 7.56], [-11.24, -0.01, 10.32], [-9.25, 0.93, 13.59], [-10.27, 0.42, 16.75], [-5.62, -1.09, 7.56], [-7.49, 6.48, 10.32], [-5.62, 7.25, 13.28], [-7.09, -2.03, 16.74], [-7.5, 2.16, 7.56], [-7.49, -0.01, 10.32], [-5.28, 1.03, 13.38], [-6.76, 1.59, 15.99], [-9.37, 5.41, 7.56], [-9.36, 3.24, 10.32], [-7.6, 4.37, 13.43], [-9.59, 4.01, 15.9], [-3.75, 2.16, 7.56], [-3.74, -0.01, 10.32], [-1.81, 0.99, 13.52], [-3.53, -1.07, 15.97], [-5.62, 5.41, 7.56], [-5.61, 3.24, 10.32], [-3.86, 4.36, 13.58], [-6.03, 5.11, 16.73], [-11.25, -4.34, 7.56], [-13.11, 3.24, 10.32], [-9.62, -5.26, 13.27], [-1.87, 9.67, 16.76], [-1.87, 5.41, 7.56], [-1.86, 3.24, 10.32], [-11.68, -1.91, 13.26], [-3.07, 2.48, 16.73], [-3.75, 8.65, 7.56], [-3.74, 6.48, 10.32], [-1.68, 7.73, 13.52], [-2.63, 6.15, 15.97], [-6.25, 4.89, 35.64], [-8.05, 2.81, 35.64], [-5.64, 2.55, 33.92], [-7.72, 0.27, 32.86], [-7.15, 3.86, 31.74], [-9.22, 1.56, 30.68], [-6.79, 1.31, 28.99], [-4.49, 3.81, 28.9], [-7.22, 3.81, 25.58], [-9.03, 1.74, 25.5], [-6.6, 1.5, 23.81], [-4.55, 3.78, 22.7], [-8.1, 2.81, 21.64], [-6.06, 5.07, 20.55], [-7.69, 0.37, 18.87], [-5.56, 2.62, 18.87], [-10.38, 0.34, 35.64], [-0.92, 4.75, 35.64], [-9.77, -1.99, 33.92], [-0.59, 2.22, 32.86], [-11.27, -0.69, 31.74], [-2.1, 3.51, 30.68], [-10.92, -3.23, 28.99], [-8.62, -0.74, 28.9], [-11.34, -0.74, 25.58], [-1.91, 3.69, 25.5], [-10.73, -3.05, 23.81], [-8.67, -0.78, 22.69], [-0.97, 4.75, 21.64], [-10.19, 0.5, 20.55], [-0.53, 2.34, 18.86], [-9.66, -1.96, 18.86], [-3.25, 2.29, 35.64], [-5.05, 0.21, 35.64], [-2.64, -0.04, 33.92], [-4.72, -2.33, 32.86], [-4.15, 1.26, 31.74], [-6.22, -1.04, 30.68], [-3.79, -1.29, 28.99], [-1.49, 1.21, 28.9], [-4.22, 1.21, 25.58], [-6.03, -0.86, 25.5], [-3.6, -1.1, 23.81], [-1.54, 1.18, 22.7], [-5.1, 0.21, 21.64], [-3.04, 2.47, 20.56], [-4.65, -2.21, 18.88], [-2.55, 0.04, 18.87], [-7.38, -2.26, 35.64], [-9.17, -4.34, 35.64], [-8.64, 5.15, 33.92], [-10.72, 2.87, 32.86], [-8.27, -3.29, 31.74], [-10.35, -5.59, 30.68], [-9.79, 3.91, 28.99], [-7.49, 6.41, 28.9], [-8.34, -3.33, 25.58], [-10.16, -5.4, 25.5], [-9.6, 4.1, 23.81], [-7.55, 6.37, 22.7], [-9.22, -4.35, 21.64], [-7.16, -2.09, 20.54], [-10.64, 2.95, 18.85], [-8.55, 5.22, 18.83], [-2.13, 9.44, 35.64], [-3.92, 7.35, 35.64], [-1.52, 7.1, 33.92], [-3.59, 4.82, 32.86], [-3.02, 8.4, 31.74], [-5.1, 6.11, 30.68], [-2.67, 5.86, 28.99], [-11.62, 1.86, 28.9], [-3.09, 8.36, 25.58], [-4.91, 6.29, 25.5], [-2.48, 6.04, 23.81], [-11.67, 1.82, 22.7], [-3.98, 7.36, 21.64], [-1.91, 9.63, 20.55], [-3.54, 4.92, 18.89], [-1.46, 7.18, 18.89]], "relaxed_positions_A": [[-9.37, -1.09, 7.56], [-9.36, -3.26, 10.32], [-7.56, -2.17, 13.48], [-10.63, -3.08, 16.03], [-11.25, 2.16, 7.56], [-11.24, -0.01, 10.32], [-9.47, 0.91, 13.43], [-10.28, 0.44, 16.83], [-5.62, -1.09, 7.56], [-7.49, 6.48, 10.32], [-5.75, 7.21, 13.33], [-7.09, -2.01, 16.81], [-7.5, 2.16, 7.56], [-7.49, -0.01, 10.32], [-5.61, 0.97, 13.26], [-6.73, 1.55, 16.09], [-9.37, 5.41, 7.56], [-9.36, 3.24, 10.32], [-7.45, 4.24, 13.29], [-9.54, 4.06, 16.02], [-3.75, 2.16, 7.56], [-3.74, -0.01, 10.32], [-1.88, 1.01, 13.36], [-3.51, -0.91, 16.02], [-5.62, 5.41, 7.56], [-5.61, 3.24, 10.32], [-3.86, 4.12, 13.44], [-6.03, 5.14, 16.81], [-11.25, -4.34, 7.56], [-13.11, 3.24, 10.32], [-9.59, -5.39, 13.21], [-1.86, 9.64, 16.82], [-1.87, 5.41, 7.56], [-1.86, 3.24, 10.32], [-11.53, -2.13, 13.19], [-3.06, 2.51, 16.82], [-3.75, 8.65, 7.56], [-3.74, 6.48, 10.32], [-1.86, 7.66, 13.37], [-2.63, 6.07, 16.01], [-6.24, 4.92, 35.71], [-8.04, 2.84, 35.7], [-5.63, 2.58, 33.98], [-7.71, 0.3, 32.92], [-7.14, 3.89, 31.8], [-9.21, 1.59, 30.74], [-6.78, 1.34, 29.06], [-4.48, 3.84, 28.97], [-7.21, 3.84, 25.64], [-9.02, 1.77, 25.56], [-6.59, 1.53, 23.87], [-4.54, 3.8, 22.78], [-8.1, 2.83, 21.69], [-6.04, 5.12, 20.64], [-7.7, 0.39, 18.93], [-5.53, 2.68, 18.92], [-10.37, 0.37, 35.71], [-0.91, 4.78, 35.7], [-9.76, -1.96, 33.98], [-0.58, 2.25, 32.92], [-11.26, -0.66, 31.8], [-2.09, 3.54, 30.74], [-10.91, -3.2, 29.06], [-8.61, -0.71, 28.97], [-11.33, -0.7, 25.64], [-1.9, 3.72, 25.56], [-10.72, -3.02, 23.87], [-8.66, -0.76, 22.78], [-0.97, 4.77, 21.69], [-10.19, 0.52, 20.65], [-0.53, 2.34, 18.91], [-9.64, -1.93, 18.93], [-3.24, 2.32, 35.71], [-5.04, 0.24, 35.7], [-2.63, -0.01, 33.98], [-4.71, -2.3, 32.92], [-4.14, 1.29, 31.8], [-6.21, -1.01, 30.74], [-3.78, -1.26, 29.06], [-1.48, 1.24, 28.97], [-4.21, 1.24, 25.64], [-6.02, -0.83, 25.56], [-3.59, -1.07, 23.87], [-1.54, 1.2, 22.78], [-5.1, 0.23, 21.69], [-3.04, 2.51, 20.65], [-4.64, -2.17, 18.91], [-2.53, 0.07, 18.93], [-7.37, -2.23, 35.71], [-9.16, -4.31, 35.7], [-8.63, 5.18, 33.98], [-10.71, 2.9, 32.92], [-8.26, -3.26, 31.8], [-10.34, -5.56, 30.74], [-9.78, 3.94, 29.06], [-7.48, 6.44, 28.97], [-8.33, -3.3, 25.64], [-10.15, -5.37, 25.56], [-9.59, 4.13, 23.87], [-7.54, 6.4, 22.79], [-9.22, -4.33, 21.69], [-7.15, -2.05, 20.64], [-10.65, 2.96, 18.9], [-8.52, 5.26, 18.89], [-2.12, 9.47, 35.71], [-3.91, 7.38, 35.7], [-1.51, 7.13, 33.98], [-3.58, 4.85, 32.92], [-3.01, 8.43, 31.8], [-5.09, 6.14, 30.74], [-2.66, 5.89, 29.06], [-11.61, 1.89, 28.97], [-3.08, 8.39, 25.64], [-4.9, 6.32, 25.56], [-2.47, 6.08, 23.87], [-11.66, 1.84, 22.79], [-3.97, 7.38, 21.7], [-1.89, 9.64, 20.65], [-3.53, 4.95, 18.94], [-1.45, 7.19, 18.93]], "largest_force_eV_per_A": 0.077}, "notes_on_the_results": {"warnings": ["The joined cell has rearranged, moving an atom of La in La by 2.0 Å, and another search could end elsewhere."]}, "run_times": ["structure search with the learned potential PET-MAD and D3 (120 atoms): 291 s on 16 vCPUs (AMD EPYC).", "r²SCAN+rVV10 relaxation of a slab in our DFT code, 2 runs (80 to 120 atoms): 94 to 943 s each on 16 vCPUs (Intel Xeon).", "r²SCAN+rVV10 single point of a slab in our DFT code (120 atoms): 424 s on 60 vCPUs (AMD EPYC).", "r²SCAN+rVV10 relaxation of a slab in our DFT code (40 atoms): 299 s on 16 vCPUs (AMD EPYC).", "r²SCAN+rVV10 single point of a slab in our DFT code (40 atoms): 166 s on 16 vCPUs (AMD EPYC).", "r²SCAN+rVV10 single point of a slab in our DFT code (80 atoms): 146 s on 16 vCPUs (Intel Xeon)."]}